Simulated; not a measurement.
{"formula": "Au4Al", "space_group": "Cmmm", "property": "relaxed structure and formation energy", "method": {"name": "r²SCAN", "program": "dft", "known_error": "On alloys and other crystals with few anions or none in our tests, it missed measured formation enthalpies by 0.05 eV per atom and volumes by 1.5% on average. Its competing phases and elements may have used any of our builds. Put on one zero, their energies agreed within 0.13 meV per atom in nine of ten, but about one magnetic run in fifty ended in another state."}, "notes": ["DFT took every step of the relaxation. No distortion of lower symmetry was looked for, except any that an order of spins or orbitals brings, so the crystal may be unstable against one.", "The values with spin–orbit coupling rest on a further run, with no atom moved. All the others leave it out.", "The hull is built from a list of measured and predicted phases of these elements, in the same method. Most of those were relaxed by a learned potential and then loosely by DFT, which in a few left the potential's cell as it was.", "In our tests the cohesive energies of 22 transition metals missed by 0.4 eV per atom on average, and a compound carries its elements' errors in proportion.", "The states at the Fermi level are averaged over about 0.1 eV.", "A label such as Au1 counts that element's sites, in the structure's order.", "The formation energy is relative to fcc Au and fcc Al."], "structure": {"cell": {"a": 4.286, "b": 9.856, "c": 4.282}, "sites": [["Au", "4i", 0, 0.3524, 0], ["Au", "4j", 0, 0.1465, 0.5], ["Al", "2a", 0, 0, 0]], "relaxed_in": "r²SCAN", "before_relaxation": {"source": "a calculated one from the Alexandria database", "space_group": "Cmmm", "cell": {"a": 4.308, "b": 10.045, "c": 4.306}, "sites": [["Au", "4i", 0, 0.3527, 0], ["Au", "4j", 0, 0.1459, 0.5], ["Al", "2a", 0, 0, 0]]}}, "values": {"formation_energy_eV_per_atom": -0.19, "energy_above_hull_meV_per_atom": 22, "cohesive_energy_eV_per_atom": 3.65, "band_gap_eV": 0.0, "states_at_fermi_level_per_eV_per_atom": 0.27, "unenhanced_sommerfeld_coefficient_mJ_per_K2_per_mol_of_atoms": 0.64, "density_g_per_cm3": 14.96, "volume_Å3_per_atom": 18.09, "magnetic_order": "none", "formation_energy_with_spin_orbit_eV_per_atom": -0.191, "band_gap_with_spin_orbit_eV": 0.0, "states_at_fermi_level_with_spin_orbit_per_eV_per_atom": 0.28, "dimensions_of_bonding": 3, "is_polar": false, "nearest_neighbours_Å": {"Au–Al": 2.58}, "neighbours": {"Au1": "2 Al at 2.59 Å (112° apart) and 9 Au at 2.91 to 3.03 Å", "Au2": "2 Al at 2.58 Å (112° apart) and 9 Au at 2.89 to 3.03 Å", "Al": "8 Au (4 at 2.58 and 4 at 2.59 Å) [cube]"}, "lowest_mixture_of_other_formulas": [{"formula": "Au8Al3", "space_group": "R-3c", "share_of_atoms": 0.733, "formation_energy_eV_per_atom": -0.274, "structure_is_from": "the Materials Project"}, {"formula": "Au", "share_of_atoms": 0.267}], "energy_above_that_mixture_meV_per_atom": 11}, "measured": ["Measured on AlAu4 (P213): band gap 0 eV (a metal, no gap).", "Measured on Au4Al (cubic): band gap 0 eV (metallic, no gap).", "Measured on Au4Al (cubic): density 16.38 g/cm³ (X-ray density from lattice constant).", "Measured on Au4Al (cubic, P4132): density 16.2 g/cm³.", "Measured on AlAu4 (P213): volume 16.59 Å³/atom (diffraction)."], "notes_on_the_results": {"notes": ["The crystal lies 22 meV per atom above another structure of this formula, a measured one (COD 1523317) in space group P2_13. That structure has a formation energy of −0.212 eV per atom and 17.0 Å³ per atom, and is listed with 20 atoms in its primitive cell. On its own mesh of k-points, that structure's gap is zero in r²SCAN.", "No lower state came from starting with parallel spins."]}, "run_times": {"relaxation_and_ground_state": ["The learned potential PET-MAD, first guess at the structure, which DFT may not use (5 atoms): 11 s on 4 vCPUs (Intel Xeon).", "r²SCAN single point, 10 runs (5 atoms): from 5 s (324 k-points, light settings) to 12 s (972 k-points) on 4 vCPUs, summing to 83 s.", "r²SCAN relaxation, 3 runs (5 atoms): from 8 s (160 k-points, 5 steps) to 30 s (420 k-points, 6 steps) on 4 vCPUs, summing to 57 s.", "r²SCAN relaxation, 2 runs (5 atoms, 972 k-points): 8 s (5 steps) and 13 s (7 steps) on 16 vCPUs (AMD EPYC).", "r²SCAN single point with band energies (5 atoms, 504 k-points, bands at 382 k-points): 16 s on 4 vCPUs (AMD EPYC).", "r²SCAN single point with density of states (5 atoms, 256 k-points, 2,048-point k-mesh for the density of states): 9 s on 4 vCPUs (Intel Xeon).", "r²SCAN+SOC single point with density of states (5 atoms, 256 k-points, 2,048-point k-mesh for the density of states): 16 s on 16 vCPUs (AMD EPYC).", "Together these used 22 vCPU-minutes."]}}